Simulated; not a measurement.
{"formula": "NbSiAs", "space_group": "P4/nmm", "property": "dilute substitutional solute", "of": {"solute": "P"}, "method": {"name": "r²SCAN supercell, relaxed in a fixed cell and corrected for its strain", "program": "dft", "known_error": "In pure non-magnetic metals, plain r²SCAN missed 22 measured heats of solution by 0.13 eV on average and up to 0.5, 32 changes of volume by 0.6 Å³ and up to 3.8, with transition metals' the worst, and 18 bindings with a vacancy by 0.07 eV and up to 0.2, and all three heats at saturation were 0.3 to 0.7 eV too high; no compound was checked."}, "notes": ["One atom of P took the place of one of As or Si or Nb in a supercell of 48 atoms that repeats every 9.9 Å, and the atoms were relaxed in the fixed cell. Each of three unlike sites was calculated."], "structure": {"origin_choice": 2, "cell": {"a": 3.503, "c": 7.922}, "sites": [["Nb", "2c", 0.25, 0.25, 0.2542], ["Si", "2a", 0.75, 0.25, 0], ["As", "2c", 0.25, 0.25, 0.6134]], "relaxed_in": "r²SCAN", "starting_structure": "a measured one from the Crystallography Open Database"}, "values": {"replaces": "As", "heat_of_solution_from_its_element_eV": -0.79, "chemical_potential_of_the_replaced_atom_for_that_heat_from_its_element_eV": -0.63, "heat_of_solution_at_saturation_eV": 0.12, "change_of_volume_Å3_per_solute_atom": -3.1}, "ground_state": {"method": "r²SCAN", "program": "dft", "energy_above_hull_meV_per_atom": 0, "magnetic_order": "none"}, "notes_on_the_results": {"notes": ["Its heat of solution on As is −0.79 eV, counted from black P (space group Cmce; measured enthalpies usually start from red P or else from white P, which lies higher), so dissolving it gives off heat. That is for the growth of the host that favours the solute most, with a chemical potential, counted from the element at 0 K, of −0.63 eV for As, in equilibrium with solid NbSi₂ from the Materials Project and solid Nb₅Si₃ from the Materials Project. The heat would be −0.30 eV on Si and 3.12 eV on Nb, in the growth that favours each. So those differences needn't be site preferences. The P prefers the site of As to that of Si by 0.53 eV where the host is grown poorest in As, and the site of As to that of Si by 0.09 eV where it is poorest in Si or Nb. At saturation the heat on As is 0.12 eV, with chemical potentials, counted from the elements at 0 K, of −0.53 eV for P and −0.25 eV for As, in equilibrium with elemental Si and solid NbP from the Materials Project. The higher the heat at saturation, the less dissolves.", "With the P on As, relaxing moves the nearest atoms: 5 Nb by 0.03 Å inwards; 4 As by 0.01 Å inwards. The P ends 0.02 Å off the site, and as nearest neighbours has 5 Nb at 2.65 to 2.85 Å and 4 As at 3.07 Å. By the cell's stress and the host's bulk modulus, each atom of P would shrink the crystal by 3.1 Å³, or 19% of a mean atom's volume. This state has no moments, and no run started with one on the solute.", "On Si the P would change the volume by −1.0 Å³, and has 4 Si at 2.50 Å and 4 Nb at 2.63 Å. On Nb it would change the volume by +5.3 Å³, ends 0.62 Å off the site, and has 4 Si at 2.31 Å.", "No site between the atoms was calculated. Each cell was relaxed again after the P had been pushed 0.3 Å off its place, so that no symmetry could hold it. That gained no more than 0.02 eV. A lower form may still have been missed. Zero-point motion and the entropy of vibrations are left out."]}, "run_times": {"this_property": ["Choice of a supercell: 3 s on 16 vCPUs (AMD EPYC).", "r²SCAN single point, 3 runs (6 atoms, 1,600 k-points): 13 to 16 s each on 4 vCPUs (AMD EPYC), summing to 44 s.", "r²SCAN single point, 6 runs (48 atoms): from 25 s (3×3×3 k-mesh, spin-polarised) to 52 s (200 k-points) on 16 vCPUs (AMD EPYC), summing to 3.7 min.", "r²SCAN relaxation in a fixed cell, 9 runs (48 atoms, 3×3×3 k-mesh): from 18 s (4 steps) to 58 s (6 steps) on 16 vCPUs (AMD EPYC), summing to 4.5 min.", "Together these used 2.3 vCPU-hours.", "Its runs, timed or not, include those on the perfect crystal, but not any shared ones behind its elements' energies and its competing phases."]}}